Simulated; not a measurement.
{"formula": "MoIr3", "space_group": "P6_3/mmc", "property": "core-level shift in X-ray photoemission", "of": {"line": "Mo 3d", "reference": "molybdenum, in space group 229"}, "method": {"name": "r²SCAN without spin–orbit coupling, with a core electron lifted to the Fermi level on one atom in a supercell of 48 atoms, and the valence electrons relaxed (ΔSCF). Our own script subtracts the reference crystal's result", "program": "VASP 6.6.1", "known_error": "In our tests on 43 lines of metals it missed the measured shifts by 0.3 eV on average, and Pd's and Pt's in intermetallics were about 0.6 too high."}, "notes": ["A positive shift is a higher binding energy than the reference's. The initial-state part is from the level's depth in the ground state, and the screening part is positive where the hole is screened less well than in the reference. Satellites, vibrations and surfaces are left out.", "The level's depth is from the crystal's own cell, and the screening part from two runs of the supercell with the same settings, with the hole and without. There the hole's atom is a species of its own, and the others may have softer PAW files.", "The reference was calculated at its measured structure."], "values": {"binding_energy_from_the_fermi_level_eV": 228.5, "binding_energy_shift_eV": 0.6, "initial_state_part_eV": 0.82, "screening_part_eV": -0.22, "counted_from": "the Fermi level", "reference_counted_from": "the Fermi level"}, "structure": {"cell": {"a": 5.502, "c": 4.387}, "sites": [["Mo", "2c", "1/3", "2/3", 0.25], ["Ir", "6h", 0.8336, 0.6672, 0.25]], "relaxed_in": "r²SCAN", "starting_structure": "a measured one from the Crystallography Open Database"}, "ground_state": {"method": "r²SCAN", "program": "our DFT code", "energy_above_hull_meV_per_atom": 0, "magnetic_order": "none"}, "run_times": {"this_property": ["VASP, r²SCAN ground state with its core levels, 2 runs: 26 s (1 atom, 24×24×24 k-mesh) and 43 s (8 atoms, 891 k-points) on 16 vCPUs (AMD EPYC).", "VASP, r²SCAN ΔSCF core-level binding energy from a ground state and a core-hole run, 2 runs (4×4×4 k-mesh): 4.3 min (27 atoms) and 10 min (48 atoms) on 16 vCPUs (AMD EPYC).", "Together these used 4.2 vCPU-hours.", "Its runs, timed or not, include those on its reference."]}}